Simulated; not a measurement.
{"series": "Wet etching of GaCl₂(H₂O)–NHGa(OH)₂(H₂O), with 3 further water molecules", "what_changes": "the etchant", "about": "These values are gathered from the members' own records, and the series may have further members that aren't given here. A pair of members is compared in the methods that have both. The methods disagree on it if two put it in opposite orders, each by more than any stated margin, and it's otherwise too close to tell if one is within that margin. Signs are counted likewise. A percentage is null where the mean size is within the margin. Agreement between methods doesn't show that they're right.", "quantities": [{"quantity": "the free-energy barrier at 25 °C, in kJ/mol, as the largest rise from the separate reactants, their complex or an intermediate", "methods_and_checks": ["Each cluster is a free molecule, whose name gives the bond that breaks after a dash, or as atoms 1 and 2 of its SMILES, and one step's rate isn't a film's etch rate. The functionals' values are def2-TZVPD single points by PySCF 2.15.1, in SMD water unless another continuum is named, on B3LYP-D4's structures, which a learned potential proposed, and with B3LYP-D4's vibrations. Any CCSD(T) is Psi4 1.11's DLPNO, with MP2's correction to the basis limit and ωB97M-V's solvation. The separate reactants are the cluster alone, and the etchant with its waters, each at 1 mol/L but for water, which is pure. Every method's barrier is along the path whose top is the lowest found by ωB97M-V, though it may start from a minimum beside that path, and every method's highest free energy is on that same path, which needn't be the lowest by the other methods. These calculations missed their check against measurements. ωB97M-V's barriers are 13 kJ/mol (17%) off on average for molecules in water, and order 49 of 53 clearly different pairs rightly, but its differences are about as far off as the measured ones are large. Against films' etch rates it's 27 kJ/mol (30%) off for Si, Ge and their compounds, and 44 (54%) too low for metals' oxides. It orders only 24 of 35 clear pairs of films rightly, and wrongly makes nitride faster than silica in dilute HF, and Ge slower than Si in H₂O₂.", "A metal starts with at most four neighbours here, fewer than it has in many solids, and so may react far more easily than its film. Its levels include its uptake of water, which is taken to be fast, so they aren't like for like with a nonmetal's. It can take up only the case's own few waters, which it shares with any second metal, so it may still have too few.", {"for": ["OH⁻", "H₃O⁺ (hydrolysis)"], "about": "Water's own path also runs in such a bath, so a barrier above water's doesn't mean that this etchant slows the step."}, {"for": ["HF with H₃O⁺", "HCl"], "about": "The etchant's parts start together, and the cost of bringing them together from a dilute bath is left out."}], "members": [{"member": "water", "note": "Hydrolysis. The cluster's form has NH₂(Ga)(Ga) and OH(Ga) in place of the named form's NH(Ga)(Ga) and OH₂(Ga), since none was found that is clearly lower by ωB97M-V.", "ωB97M-V": 51.8, "PBE0-D3(BJ)": 53.4, "r²SCAN-D4": 48.9, "LC-ωPBE-D3(BJ)": 58.6, "ωB97M-V in C-PCM": 32.7}, {"member": "OH⁻", "note": "Hydrolysis. The cluster's form has NH₂(Ga)(Ga) and OH(Ga) in place of the named form's NH(Ga)(Ga) and OH₂(Ga), since none was found that is clearly lower by ωB97M-V.", "ωB97M-V": 59.1, "PBE0-D3(BJ)": 63.5, "r²SCAN-D4": 58.0, "LC-ωPBE-D3(BJ)": 64.6, "ωB97M-V in C-PCM": 53.5}, {"member": "H₃O⁺ (hydrolysis)", "note": "Hydrolysis. The cluster's form has NH₂(Ga)(Ga) and OH(Ga) in place of the named form's NH(Ga)(Ga) and OH₂(Ga), since none was found that is clearly lower by ωB97M-V.", "ωB97M-V": 71.2, "PBE0-D3(BJ)": 77.0, "r²SCAN-D4": 70.4, "LC-ωPBE-D3(BJ)": 77.5, "ωB97M-V in C-PCM": 69.5}, {"member": "HF", "note": "Binding first. The cluster's form has NH₂(Ga)(Ga) and OH(Ga) in place of the named form's NH(Ga)(Ga) and OH₂(Ga), since none was found that is clearly lower by ωB97M-V.", "ωB97M-V": 56.9, "PBE0-D3(BJ)": 64.2, "r²SCAN-D4": 58.2, "LC-ωPBE-D3(BJ)": 65.5, "ωB97M-V in C-PCM": 42.7}, {"member": "F⁻", "note": "Binding first. The cluster's form has NH₂(Ga)(Ga) and OH(Ga) in place of the named form's NH(Ga)(Ga) and OH₂(Ga), since none was found that is clearly lower by ωB97M-V.", "ωB97M-V": 54.7, "PBE0-D3(BJ)": 57.0, "r²SCAN-D4": 51.7, "LC-ωPBE-D3(BJ)": 60.9, "ωB97M-V in C-PCM": 38.2}, {"member": "HF₂⁻", "note": "Binding first. The cluster's form has NH₂(Ga)(Ga) and OH(Ga) in place of the named form's NH(Ga)(Ga) and OH₂(Ga), since none was found that is clearly lower by ωB97M-V.", "ωB97M-V": 51.4, "PBE0-D3(BJ)": 52.6, "r²SCAN-D4": 55.9, "LC-ωPBE-D3(BJ)": 57.5, "ωB97M-V in C-PCM": 42.9}, {"member": "HF with H₃O⁺", "note": "Binding first. Its zero leaves out the coming together of HF and H₃O⁺ from a dilute bath, whose free energy is +21 kJ/mol by ωB97M-V at 1 mol/L, from three waters round each. The cluster's form has NH₂(Ga)(Ga) and OH(Ga) in place of the named form's NH(Ga)(Ga) and OH₂(Ga), since none was found that is clearly lower by ωB97M-V.", "ωB97M-V": 63.7, "PBE0-D3(BJ)": 68.5, "r²SCAN-D4": 64.4, "LC-ωPBE-D3(BJ)": 69.8, "ωB97M-V in C-PCM": 51.6}, {"member": "H₃PO₄", "note": "Binding first. The cluster's form has NH₂(Ga)(Ga) and OH(Ga) in place of the named form's NH(Ga)(Ga) and OH₂(Ga), since none was found that is clearly lower by ωB97M-V.", "ωB97M-V": 58.7, "PBE0-D3(BJ)": 63.5, "r²SCAN-D4": 59.3, "LC-ωPBE-D3(BJ)": 65.4, "ωB97M-V in C-PCM": 49.6}, {"member": "HCl", "note": "Binding first. Its zero leaves out the coming together of Cl⁻ and H₃O⁺ from a dilute bath, whose free energy is +22 kJ/mol by ωB97M-V at 1 mol/L, from three waters round each. The cluster's form has NH₂(Ga)(Ga) and OH(Ga) in place of the named form's NH(Ga)(Ga) and OH₂(Ga), since none was found that is clearly lower by ωB97M-V.", "ωB97M-V": 66.0, "PBE0-D3(BJ)": 71.0, "r²SCAN-D4": 65.3, "LC-ωPBE-D3(BJ)": 74.3, "ωB97M-V in C-PCM": 61.0}, {"member": "H₂O₂, keeping its O–O bond", "note": "Binding first. The cluster's form has NH₂(Ga)(Ga) and OH(Ga) in place of the named form's NH(Ga)(Ga) and OH₂(Ga), since none was found that is clearly lower by ωB97M-V.", "ωB97M-V": 69.9, "PBE0-D3(BJ)": 83.1, "r²SCAN-D4": 66.3, "LC-ωPBE-D3(BJ)": 86.4, "ωB97M-V in C-PCM": 67.5}], "agreement": {"margin": 4.0, "all methods": {"on_each_member's_sign": {"agree": 10, "disagree": 0}, "on_each_pair's_order": {"agree": 26, "disagree": 2, "too_close_to_tell": 17}}, "PBE0-D3(BJ) against ωB97M-V": {"on_each_member's_sign": {"agree": 10, "disagree": 0}, "on_each_pair's_order": {"agree": 34, "disagree": 0, "too_close_to_tell": 11}, "mean_difference": 5.04, "mean_absolute_difference_as_percent_of_the_mean_size": 8.4, "mean_absolute_difference_in_changes_between_members_as_percent_of_their_mean_size": 43.7}, "r²SCAN-D4 against ωB97M-V": {"on_each_member's_sign": {"agree": 10, "disagree": 0}, "on_each_pair's_order": {"agree": 30, "disagree": 0, "too_close_to_tell": 15}, "mean_difference": -0.5, "mean_absolute_difference_as_percent_of_the_mean_size": 3.2, "mean_absolute_difference_in_changes_between_members_as_percent_of_their_mean_size": 33.0}, "LC-ωPBE-D3(BJ) against ωB97M-V": {"on_each_member's_sign": {"agree": 10, "disagree": 0}, "on_each_pair's_order": {"agree": 32, "disagree": 0, "too_close_to_tell": 13}, "mean_difference": 7.71, "mean_absolute_difference_as_percent_of_the_mean_size": 12.8, "mean_absolute_difference_in_changes_between_members_as_percent_of_their_mean_size": 33.9}, "ωB97M-V in C-PCM against ωB97M-V": {"on_each_member's_sign": {"agree": 10, "disagree": 0}, "on_each_pair's_order": {"agree": 31, "disagree": 0, "too_close_to_tell": 14}, "mean_difference": -9.42, "mean_absolute_difference_as_percent_of_the_mean_size": 15.6, "mean_absolute_difference_in_changes_between_members_as_percent_of_their_mean_size": 84.1}}}, {"quantity": "the path's highest free energy above the separate reactants at 25 °C, in kJ/mol", "methods_and_checks": ["Each cluster is a free molecule, whose name gives the bond that breaks after a dash, or as atoms 1 and 2 of its SMILES, and one step's rate isn't a film's etch rate. The functionals' values are def2-TZVPD single points by PySCF 2.15.1, in SMD water unless another continuum is named, on B3LYP-D4's structures, which a learned potential proposed, and with B3LYP-D4's vibrations. Any CCSD(T) is Psi4 1.11's DLPNO, with MP2's correction to the basis limit and ωB97M-V's solvation. The separate reactants are the cluster alone, and the etchant with its waters, each at 1 mol/L but for water, which is pure. Every method's barrier is along the path whose top is the lowest found by ωB97M-V, though it may start from a minimum beside that path, and every method's highest free energy is on that same path, which needn't be the lowest by the other methods. These calculations missed their check against measurements. ωB97M-V's barriers are 13 kJ/mol (17%) off on average for molecules in water, and order 49 of 53 clearly different pairs rightly, but its differences are about as far off as the measured ones are large. Against films' etch rates it's 27 kJ/mol (30%) off for Si, Ge and their compounds, and 44 (54%) too low for metals' oxides. It orders only 24 of 35 clear pairs of films rightly, and wrongly makes nitride faster than silica in dilute HF, and Ge slower than Si in H₂O₂.", "A metal starts with at most four neighbours here, fewer than it has in many solids, and so may react far more easily than its film. Its levels include its uptake of water, which is taken to be fast, so they aren't like for like with a nonmetal's. It can take up only the case's own few waters, which it shares with any second metal, so it may still have too few.", {"for": ["OH⁻", "H₃O⁺ (hydrolysis)"], "about": "Water's own path also runs in such a bath, so a barrier above water's doesn't mean that this etchant slows the step."}, {"for": ["HF with H₃O⁺", "HCl"], "about": "The etchant's parts start together, and the cost of bringing them together from a dilute bath is left out."}], "members": [{"member": "water", "ωB97M-V": 51.8, "PBE0-D3(BJ)": 49.3, "r²SCAN-D4": 42.1, "LC-ωPBE-D3(BJ)": 58.6, "ωB97M-V in C-PCM": 32.7}, {"member": "OH⁻", "ωB97M-V": -0.3, "PBE0-D3(BJ)": 6.3, "r²SCAN-D4": -3.2, "LC-ωPBE-D3(BJ)": 13.9, "ωB97M-V in C-PCM": -25.6}, {"member": "H₃O⁺ (hydrolysis)", "ωB97M-V": 57.9, "PBE0-D3(BJ)": 68.1, "r²SCAN-D4": 54.5, "LC-ωPBE-D3(BJ)": 72.3, "ωB97M-V in C-PCM": 50.6}, {"member": "HF", "ωB97M-V": 40.8, "PBE0-D3(BJ)": 44.5, "r²SCAN-D4": 36.3, "LC-ωPBE-D3(BJ)": 52.0, "ωB97M-V in C-PCM": 24.9}, {"member": "F⁻", "ωB97M-V": 45.5, "PBE0-D3(BJ)": 48.6, "r²SCAN-D4": 37.2, "LC-ωPBE-D3(BJ)": 60.9, "ωB97M-V in C-PCM": 11.3}, {"member": "HF₂⁻", "ωB97M-V": 40.8, "PBE0-D3(BJ)": 44.2, "r²SCAN-D4": 31.5, "LC-ωPBE-D3(BJ)": 57.5, "ωB97M-V in C-PCM": 18.9}, {"member": "HF with H₃O⁺", "ωB97M-V": 15.7, "PBE0-D3(BJ)": 33.6, "r²SCAN-D4": 20.4, "LC-ωPBE-D3(BJ)": 34.6, "ωB97M-V in C-PCM": 5.3}, {"member": "H₃PO₄", "ωB97M-V": 37.6, "PBE0-D3(BJ)": 34.8, "r²SCAN-D4": 30.0, "LC-ωPBE-D3(BJ)": 42.6, "ωB97M-V in C-PCM": 34.8}, {"member": "HCl", "ωB97M-V": 31.0, "PBE0-D3(BJ)": 33.9, "r²SCAN-D4": 34.0, "LC-ωPBE-D3(BJ)": 38.5, "ωB97M-V in C-PCM": 18.5}, {"member": "H₂O₂, keeping its O–O bond", "ωB97M-V": 69.9, "PBE0-D3(BJ)": 78.3, "r²SCAN-D4": 57.0, "LC-ωPBE-D3(BJ)": 86.4, "ωB97M-V in C-PCM": 63.4}], "agreement": {"margin": 4.0, "all methods": {"on_each_member's_sign": {"agree": 9, "disagree": 1}, "on_each_pair's_order": {"agree": 29, "disagree": 7, "too_close_to_tell": 9}}, "PBE0-D3(BJ) against ωB97M-V": {"on_each_member's_sign": {"agree": 9, "disagree": 0, "too_close_to_tell": 1}, "on_each_pair's_order": {"agree": 38, "disagree": 0, "too_close_to_tell": 7}, "mean_difference": 5.09, "mean_absolute_difference_as_percent_of_the_mean_size": 15.7, "mean_absolute_difference_in_changes_between_members_as_percent_of_their_mean_size": 29.7}, "r²SCAN-D4 against ωB97M-V": {"on_each_member's_sign": {"agree": 9, "disagree": 0, "too_close_to_tell": 1}, "on_each_pair's_order": {"agree": 36, "disagree": 0, "too_close_to_tell": 9}, "mean_difference": -5.09, "mean_absolute_difference_as_percent_of_the_mean_size": 16.9, "mean_absolute_difference_in_changes_between_members_as_percent_of_their_mean_size": 28.2}, "LC-ωPBE-D3(BJ) against ωB97M-V": {"on_each_member's_sign": {"agree": 9, "disagree": 0, "too_close_to_tell": 1}, "on_each_pair's_order": {"agree": 38, "disagree": 0, "too_close_to_tell": 7}, "mean_difference": 12.7, "mean_absolute_difference_as_percent_of_the_mean_size": 32.4, "mean_absolute_difference_in_changes_between_members_as_percent_of_their_mean_size": 23.9}, "ωB97M-V in C-PCM against ωB97M-V": {"on_each_member's_sign": {"agree": 9, "disagree": 0, "too_close_to_tell": 1}, "on_each_pair's_order": {"agree": 36, "disagree": 4, "too_close_to_tell": 5}, "mean_difference": -15.6, "mean_absolute_difference_as_percent_of_the_mean_size": 39.8, "mean_absolute_difference_in_changes_between_members_as_percent_of_their_mean_size": 49.0}}}, {"quantity": "the free energy of the whole reaction with the neutral reagent, between separate molecules with no explicit water at 25 °C, in kJ/mol", "methods_and_checks": ["Each cluster is a free molecule, whose name gives the bond that breaks after a dash, or as atoms 1 and 2 of its SMILES, and one step's rate isn't a film's etch rate. The functionals' values are def2-TZVPD single points by PySCF 2.15.1, in SMD water unless another continuum is named, on B3LYP-D4's structures, which a learned potential proposed, and with B3LYP-D4's vibrations. Any CCSD(T) is Psi4 1.11's DLPNO, with MP2's correction to the basis limit and ωB97M-V's solvation. The separate reactants are the cluster alone, and the etchant with its waters, each at 1 mol/L but for water, which is pure.", "Against eight measured equilibria, ωB97M-V's net reactions are 28 kJ/mol (109%) too favourable for the four in which HF replaces a borate's OH, and 6 (47%) off on average for the rest.", {"for": ["HF"], "about": "Against the NBS tables (Wagman et al., J. Phys. Chem. Ref. Data 11, Suppl. 2, 1982), ωB97M-V in SMD hydrates a lone HF 14 kJ/mol (43%) too weakly, and a water 4 kJ/mol (16%) too strongly, which by itself makes the side with HF too high."}], "members": [{"member": "water", "note": "The form of [OH][Ga]([OH])(<-[OH2])[NH][Ga](<-[OH2])([Cl])[Cl] that is used has NH₂(Ga)(Ga) and OH(Ga) in place of the named form's NH(Ga)(Ga) and OH₂(Ga), since none was found that is clearly lower by ωB97M-V. The form of [NH2][Ga]([OH])([OH])<-[OH2] that is used has NH₃(Ga) and OH(Ga) in place of the named form's NH₂(Ga) and OH₂(Ga), since none was found that is clearly lower by ωB97M-V.", "ωB97M-V": -2.2, "PBE0-D3(BJ)": 5.1, "r²SCAN-D4": -0.3, "LC-ωPBE-D3(BJ)": 2.7, "CCSD(T)": -3.7, "ωB97M-V in C-PCM": 2.7}, {"member": "HF", "note": "The form of [OH][Ga]([OH])(<-[OH2])[NH][Ga](<-[OH2])([Cl])[Cl] that is used has NH₂(Ga)(Ga) and OH(Ga) in place of the named form's NH(Ga)(Ga) and OH₂(Ga), since none was found that is clearly lower by ωB97M-V. The form of [NH2][Ga]([OH])([OH])<-[OH2] that is used has NH₃(Ga) and OH(Ga) in place of the named form's NH₂(Ga) and OH₂(Ga), since none was found that is clearly lower by ωB97M-V.", "ωB97M-V": -36.0, "PBE0-D3(BJ)": -27.5, "r²SCAN-D4": -35.8, "LC-ωPBE-D3(BJ)": -31.9, "CCSD(T)": -33.9, "ωB97M-V in C-PCM": -27.8}, {"member": "H₃PO₄", "note": "The form of [OH][Ga]([OH])(<-[OH2])[NH][Ga](<-[OH2])([Cl])[Cl] that is used has NH₂(Ga)(Ga) and OH(Ga) in place of the named form's NH(Ga)(Ga) and OH₂(Ga), since none was found that is clearly lower by ωB97M-V. The form of [NH2][Ga]([OH])([OH])<-[OH2] that is used has NH₃(Ga) and OH(Ga) in place of the named form's NH₂(Ga) and OH₂(Ga), since none was found that is clearly lower by ωB97M-V.", "ωB97M-V": -31.1, "PBE0-D3(BJ)": -27.1, "r²SCAN-D4": -30.3, "LC-ωPBE-D3(BJ)": -29.7, "CCSD(T)": -31.5, "ωB97M-V in C-PCM": -30.4}, {"member": "HCl", "note": "The form of [OH][Ga]([OH])(<-[OH2])[NH][Ga](<-[OH2])([Cl])[Cl] that is used has NH₂(Ga)(Ga) and OH(Ga) in place of the named form's NH(Ga)(Ga) and OH₂(Ga), since none was found that is clearly lower by ωB97M-V. The form of [NH2][Ga]([OH])([OH])<-[OH2] that is used has NH₃(Ga) and OH(Ga) in place of the named form's NH₂(Ga) and OH₂(Ga), since none was found that is clearly lower by ωB97M-V.", "ωB97M-V": -59.8, "PBE0-D3(BJ)": -56.4, "r²SCAN-D4": -56.6, "LC-ωPBE-D3(BJ)": -54.3, "CCSD(T)": -59.8, "ωB97M-V in C-PCM": -51.0}, {"member": "H₂O₂, keeping its O–O bond", "note": "The form of [OH][Ga]([OH])(<-[OH2])[NH][Ga](<-[OH2])([Cl])[Cl] that is used has NH₂(Ga)(Ga) and OH(Ga) in place of the named form's NH(Ga)(Ga) and OH₂(Ga), since none was found that is clearly lower by ωB97M-V. The form of [NH2][Ga]([OH])([OH])<-[OH2] that is used has NH₃(Ga) and OH(Ga) in place of the named form's NH₂(Ga) and OH₂(Ga), since none was found that is clearly lower by ωB97M-V.", "ωB97M-V": 11.8, "PBE0-D3(BJ)": 20.1, "r²SCAN-D4": 11.1, "LC-ωPBE-D3(BJ)": 18.4, "CCSD(T)": 9.0, "ωB97M-V in C-PCM": 17.4}], "agreement": {"margin": 4.0, "all methods": {"on_each_member's_sign": {"agree": 4, "disagree": 0, "too_close_to_tell": 1}, "on_each_pair's_order": {"agree": 9, "disagree": 0, "too_close_to_tell": 1}}, "PBE0-D3(BJ) against ωB97M-V": {"on_each_member's_sign": {"agree": 4, "disagree": 0, "too_close_to_tell": 1}, "on_each_pair's_order": {"agree": 9, "disagree": 0, "too_close_to_tell": 1}, "mean_difference": 6.3, "mean_absolute_difference_as_percent_of_the_mean_size": 22.4, "mean_absolute_difference_in_changes_between_members_as_percent_of_their_mean_size": 8.2}, "r²SCAN-D4 against ωB97M-V": {"on_each_member's_sign": {"agree": 4, "disagree": 0, "too_close_to_tell": 1}, "on_each_pair's_order": {"agree": 10, "disagree": 0}, "mean_difference": 1.08, "mean_absolute_difference_as_percent_of_the_mean_size": 4.8, "mean_absolute_difference_in_changes_between_members_as_percent_of_their_mean_size": 5.4}, "LC-ωPBE-D3(BJ) against ωB97M-V": {"on_each_member's_sign": {"agree": 4, "disagree": 0, "too_close_to_tell": 1}, "on_each_pair's_order": {"agree": 9, "disagree": 0, "too_close_to_tell": 1}, "mean_difference": 4.5, "mean_absolute_difference_as_percent_of_the_mean_size": 16.0, "mean_absolute_difference_in_changes_between_members_as_percent_of_their_mean_size": 6.7}, "CCSD(T) against ωB97M-V": {"on_each_member's_sign": {"agree": 4, "disagree": 0, "too_close_to_tell": 1}, "on_each_pair's_order": {"agree": 9, "disagree": 0, "too_close_to_tell": 1}, "mean_difference": -0.52, "mean_absolute_difference_as_percent_of_the_mean_size": 4.8, "mean_absolute_difference_in_changes_between_members_as_percent_of_their_mean_size": 6.4}, "ωB97M-V in C-PCM against ωB97M-V": {"on_each_member's_sign": {"agree": 4, "disagree": 0, "too_close_to_tell": 1}, "on_each_pair's_order": {"agree": 9, "disagree": 0, "too_close_to_tell": 1}, "mean_difference": 5.64, "mean_absolute_difference_as_percent_of_the_mean_size": 20.0, "mean_absolute_difference_in_changes_between_members_as_percent_of_their_mean_size": 11.0}}}]}